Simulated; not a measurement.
{"property": "adsorption energy", "adsorbate": "AlMe2(OiPr)", "adsorbate_name": "isopropoxodimethylaluminium", "adsorbate_formula": "C5H13AlO", "surface": "bare θ-TaN(0001), ending in Ta", "series": ["Adsorption of compounds of Al on bare θ-TaN(0001), ending in Ta, changing the ligands"], "definition": "The energy of the slab with one adsorbate, less those of the relaxed clean slab and the free adsorbate, so that a negative one means binding. It has no zero-point, thermal or spin–orbit term.", "method": "Plane-wave PAW DFT, with a dipole correction and Gaussian smearing of 0.2 eV, extrapolated to none. r²SCAN+rVV10 relaxed the slabs at a cutoff of 570 eV with a shifted 2×2 mesh, and their energies are single points with a shifted 3×3 mesh. rev-vdW-DF2 and vdW-DF2 each relaxed the lowest structure and its references again, with no search of its own (so a looser form may be lower in it) and with the slab scaled to its own lattice, at 510 eV (570 for vdW-DF2). The free adsorbate is in a box, at Γ with 0.01 eV of smearing, relaxed from a conformer that the learned potential OrbMol chose. The DFT code's cutoffs are the middle of a smooth edge, and its single points have its search for lower electronic states. The slab's runs have no spin.", "slab": "The slab was cut from the bulk crystal, with 7 atomic layers, and Ta outermost on both sides. The lowest 3 are held at the bulk's places. Its cell has 48 Ta and 36 N, and one adsorbate on one side, which is 1.12 per nm².", "search": "The learned potential PET-MAD with D3 and another learned potential proposed poses from 240 starts and 48 further moves. DFT took a few steps in 12 trials, and went on to relax 4. The search was for the whole molecule, and didn't look for its reactions, whose products may lie much lower. Starts were put in contact, so a barrier may lie between the gas and a structure here.", "known_errors": "Against 5 measured energies of small molecules on RuO₂, IrO₂ and TiN, r²SCAN+rVV10 failed our check. It missed them by 0.47 eV on average (41% of their mean), mostly binding too strongly. The other methods' errors in the energies were 31% in rev-vdW-DF2, 17% in vdW-DF2 and 36% in RPBE. None of those adsorbates had Al. Against the RPA on its own structures, on Cu, Ru, Mo and TiN, r²SCAN+rVV10 bound molecules more strongly by 0.42 eV on average (44%, in 38 cases), and atoms and radicals by 0.45 eV (12%, in 17). rev-vdW-DF2 did so by 21% and 13%. In 70 random cases, two searches that were at least as thorough as this one differed by over 0.05 eV in five (by up to 1.2 eV, or about 50%), and in a sixth only one of them found a minimum with the molecule whole. So a lower structure is missed in a few per cent or more. In 25 cases, 1.3 to 2 times the area moved the energy by 0.02 eV on average (1%), and 0.19 at most. On ten metallic faces two more held layers moved CO's and O's energies by 0.06 eV on average (2%), and by 0.13 at most.", "notes": ["θ-TaN has the structure of WC, and isn't the usual hexagonal phase, ε. Barrier films are mostly cubic or amorphous.", "The energies count from a single molecule, but its vapour can be largely dimers or larger clusters, from which it would bind less strongly.", "The energies here count from a higher, metastable form."], "adsorption_energy_eV": {"r²SCAN+rVV10": -3.39, "rev-vdW-DF2": -2.95, "vdW-DF2": -2.1}, "agreement": "The 3 functionals agree on the sign. They span 1.29 eV, or 38% of r²SCAN+rVV10's value.", "lower_product_from_another_start": {"about": "So in r²SCAN+rVV10 the whole adsorbate is at best metastable. The barrier to this wasn't calculated and may be high, and other products may lie lower.", "binding": "It is split into C5H12AlO (bonded to the surface's Ta) and H (bonded to the surface's Ta). Within the adsorbate 1 C–H bond opened.", "energy_from_the_same_zero_eV": {"r²SCAN+rVV10": -5.44, "rev-vdW-DF2": -4.8, "vdW-DF2": -3.46}}, "log10_of_the_desorption_rate_per_s": {"about": "Only an estimate, which takes the binding energy for the barrier. Its prefactor of 1e16 per second is assumed, and could be off by two or three powers of ten. Each 0.1 eV of error in the energy is about another, and r²SCAN+rVV10 mostly binds too strongly, so the true rate is probably higher, and may lie outside the range. A reaction may come first.", "150 °C": {"r²SCAN+rVV10": -24, "range_over_the_functionals": [-24, -9]}, "300 °C": {"r²SCAN+rVV10": -14, "range_over_the_functionals": [-14, -2]}}, "in_r²SCAN+rVV10": {"geometry": {"about": "A bond here is a distance within 0.4 Å of the sum of two covalent radii, or 0.3 Å with H.", "binding": "Its O is bonded to 1 Ta of the surface; its Al is bonded to 2 Ta of the surface; 1 of its C is bonded to 1 Ta of the surface; 1 of its H is bonded to 1 Ta of the surface.", "bonds_to_the_surface": {"adsorbate O (which had bonds to 1 C and 1 Al) to surface Ta (which had 3 N among its neighbours)": {"ang": [2.06], "bond_index_ICOBI": [0.56]}, "adsorbate Al (which had bonds to 2 C and 1 O) to surface Ta (which had 3 N among its neighbours)": {"ang": [2.77, 2.89], "bond_index_ICOBI": [0.29, 0.37]}, "adsorbate C (which had bonds to 1 Al and 3 H) to surface Ta (which had 3 N among its neighbours)": {"ang": [2.43], "bond_index_ICOBI": [0.35]}, "adsorbate H (which had bonds to 1 C) to surface Ta (which had 3 N among its neighbours)": {"ang": [2.12], "bond_index_ICOBI": [0.09]}}, "height_of_its_lowest_O_over_the_outermost_Ta_ang": 2.16, "its_most_changed_bonds_free_and_adsorbed_ang": {"Al–O": [[1.698, 1.857]], "Al–C": [[1.94, 2.079], [1.949, 1.96]], "C–H": [[1.094, 1.154], [1.091, 1.094], [1.094, 1.096], [1.094, 1.092]]}, "largest_move_in_the_slab_but_for_H_ang": {"Ta": 0.13}, "shortest_distance_to_its_periodic_images_ang": 4.61}, "parts_of_the_energy_eV": {"straining_the_slab": 0.25, "straining_the_adsorbate": 1.59, "between_its_periodic_images_without_the_slab": -0.02, "joining_the_two_in_those_shapes": -5.21}, "rVV10's_term_within_the_whole_eV": -0.72, "bader_charges_e": {"net_on_the_adsorbate's_atoms": -0.63, "at_its_closest_bonds_before_and_after": {"adsorbate O (which had bonds to 1 C and 1 Al)": [-1.43, -1.36], "adsorbate C (which had bonds to 1 Al and 3 H)": [-0.76, -0.78], "adsorbate Al (which had bonds to 2 C and 1 O)": [2.4, 1.74], "adsorbate H (which had bonds to 1 C)": [-0.01, -0.08]}}, "dipole_of_the_free_adsorbate_debye": 0.88, "work_function_clean_and_covered_eV": [5.23, 4.05], "d_band_centre_of_the_clean_site_from_the_fermi_level_eV": {"Ta": 1.42}, "other_relaxed_structures": [{"binding": "Its O is bonded to 1 Ta of the surface; its Al is bonded to 2 Ta of the surface; 2 of its H are each bonded to 1 Ta of the surface; 2 of its C are each bonded to 1 Ta of the surface.", "closest_bonds": ["adsorbate O (which had bonds to 1 C and 1 Al) to surface Ta (which had 3 N among its neighbours), 2.08 Å", "adsorbate Al (which had bonds to 2 C and 1 O) to surface Ta (which had 3 N among its neighbours), 2.75 Å"], "energy_from_the_same_zero_eV": -3.27}], "structure": {"about": "In Å, from the slab's nearest atom, with z along the outward normal.", "cell_ang": [[10.15, 0.0, 0.0], [-5.075, 8.79, 0.0], [0.0, 0.0, 33.0]], "adsorbate": ["Al 1.00 1.63 2.20", "C 3.05 1.33 2.32", "H 3.94 1.42 1.58", "H 3.22 0.37 2.82", "H 3.29 2.15 3.01", "C 0.39 2.58 3.80", "H 0.83 3.59 3.83", "H 0.69 2.06 4.72", "H -0.69 2.70 3.81", "C -1.26 -0.70 3.79", "C -0.03 -1.12 3.01", "C 1.18 -1.40 3.87", "O 0.29 -0.08 2.04", "H -1.57 -1.51 4.45", "H -2.09 -0.48 3.10", "H -1.06 0.19 4.39", "H -0.28 -2.01 2.41", "H 2.02 -1.72 3.25", "H 1.47 -0.52 4.44", "H 0.95 -2.20 4.57"], "nearest_atoms_of_the_slab": ["Ta 0.00 0.00 0.00", "Ta 2.60 1.53 -0.06", "Ta 5.12 0.01 -0.12", "Ta 5.11 2.99 -0.14", "Ta -0.01 -2.94 -0.13", "Ta 0.02 2.99 -0.15", "Ta -2.55 -1.44 -0.14", "Ta 2.56 -1.48 -0.13", "N 3.41 0.03 -1.59", "N 3.40 2.97 -1.59", "Ta 2.55 4.45 -0.14", "N 5.95 1.50 -1.59", "N 0.87 1.49 -1.55", "Ta -2.52 1.50 -0.14"]}}, "as_the_other_functionals_relaxed_it": {"rev-vdW-DF2": {"lattice_longer_by_percent": 0.3, "bond_from_its_O_to_Ta_ang": 2.07}, "vdW-DF2": {"lattice_longer_by_percent": 2.7, "binding": "Its O is bonded to 1 Ta of the surface; its Al is bonded to 2 Ta of the surface; 1 of its C is bonded to 1 Ta of the surface.", "bond_from_its_O_to_Ta_ang": 2.11}}, "orbital_levels_from_the_vacuum_eV": {"about": "An empty level within 1.2 eV of the vacuum is left out.", "r²SCAN+rVV10": {"free_adsorbate": {"highest_filled": -6.43}}}, "runs_below": "They are those on the slab with its adsorbate, and any that ran out of memory. The references' had like inputs, and are left out with their warnings. The first steps were stopped after six on purpose, which the DFT code can call a failure.", "run_times": ["run in the DFT code that needed more memory, 3 runs: 39 to 1,112 s each on 8 vCPUs (AMD EPYC).", "relaxations with a learned potential, and not DFT (104 atoms): 35 s on one shared H100.", "search for poses with the learned potential PET-MAD-S 1.6.0 and D3 (104 atoms): 1,258 s on 16 vCPUs (AMD EPYC).", "r²SCAN+rVV10 first steps from several poses in the DFT code, 4 runs (104 atoms): 1,868 to 2,497 s each on 8 vCPUs (Intel Xeon).", "r²SCAN+rVV10 relaxation, 4 runs (104 atoms): 141 to 1,086 s each on 8 vCPUs (AMD EPYC, Intel Xeon).", "r²SCAN+rVV10 single point (104 atoms): 890 s on 16 vCPUs (Intel Xeon).", "r²SCAN+rVV10 single point, 2 runs (104 atoms): 903 to 3,011 s each on 8 vCPUs (AMD EPYC, Intel Xeon).", "rev-vdW-DF2 relaxation, 2 runs (104 atoms): 767 to 1,577 s each on 8 vCPUs (Intel Xeon).", "rev-vdW-DF2 single point, 2 runs (104 atoms): 198 to 220 s each on 8 vCPUs (Intel Xeon).", "vdW-DF2 relaxation, 2 runs (104 atoms): 556 to 1,087 s each on 8 vCPUs (AMD EPYC, Intel Xeon).", "vdW-DF2 single point, 2 runs (104 atoms): 380 to 918 s each on 8 vCPUs (AMD EPYC, Intel Xeon)."]}